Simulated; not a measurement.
{"formula": "Li7UO6", "space_group": "R3", "property": "lattice thermal conductivity", "of": {"temperature_K": 300}, "method": {"name": "the phonons' Boltzmann equation with three-phonon, four-phonon and isotope scattering but none by spins, and wave-like tunnelling between branches, on forces from r²SCAN+U", "program": "The DFT code, phono3py 4.13 and FourPhonon 1.3, with our own scripts for the force constants"}, "notes": ["The crystal is taken as perfectly ordered, and any mixing of its elements on one kind of site, as in a solid solution, would usually lower the conductivity, and greatly if their masses differ widely.", "The conductivity is a mean over directions, for the perfect lattice as it is at 0 K, whether or not that survives to this temperature.", "The force constants were fitted to the forces in 100 randomly displaced supercells, with Born charges found by perturbation theory with PBEsol+U, on the crystal as relaxed in that, with a U of 4 eV on uranium.", "The forces are those of the ferromagnetic state that was calculated, at 0 K. Heat that the spins carry is left out, and so is their scattering of phonons. That scattering would lower the lattice's part, above all where the spins are disordered. In our test at 300 K, MnF₂, MnO and MnTe, and NiO and Fe₂O₃ with a U, came out at 0.7 to 1.4 times their measured conductivities, but Cr₂O₃ at 3.4 times.", "The strongest bonds set the cubic forces' share, which says little of a loosely held atom.", "The carriers' medians are weighted by the heat that each mode carries, and that of the free path needn't be the product of the other two. These medians follow whichever modes still carry the heat, so more scattering can raise them.", "Branches are counted from the lowest at each wavevector.", "The phonons' mesh has 729 wavevectors, and a listed mode's share of the heat is that of all its equivalent wavevectors together. The modes nearest Γ also stand for the longer waves that the mesh misses, so their shares, and those of the lowest frequencies, depend on the mesh.", "Tunnelling between branches is in the conductivity, and is left out of the shares of the heat and of the medians.", "An element's sites are numbered in the order in which the structure lists them.", "The heat capacity and the diffusivity too are the vibrations' alone.", "Wavevectors q are in the reciprocal axes of the conventional cell.", "The vibrations are calculated without spin–orbit coupling, which can shift them with such heavy atoms.", "The remaining notes are on the crystal's structure and ground state.", "The ground state's moments on uranium are the spins alone, without the orbital moments that spin–orbit coupling brings. The real moments on uranium, and their order, may be quite different, or they may vanish.", "In our tests on UO₂, CeO₂ and CeF₃, the gap in r²SCAN+U was about 1 to 3 eV too narrow (against the measured gaps in Chen and Kaltsoyannis, J. Phys. Chem. C 126, 11426, 2022; Lukens et al., Chemical Science, 2023; and Itoh et al., Journal of Luminescence, 2009).", "With spin–orbit coupling a gap in r²SCAN+U is usually too narrow, so it needn't be nearer the real one than the gap without.", "r²SCAN+U can choose the wrong magnetic order, or give one to a crystal that really has none."], "caution": "Some of these results are doubtful; see the notes after them.", "values": {"conductivity_W_per_m_K": 4.0, "conductivity_by_axis_W_per_m_K": {"a": 3.6, "b": 3.6, "c": 4.8}, "isotopically_pure_conductivity_W_per_m_K": 4.0, "conductivity_in_100_nm_grains_W_per_m_K": 2.9, "conductivity_by_axis_within_one_100_nm_grain_W_per_m_K": {"a": 2.6, "b": 2.6, "c": 3.4}, "frequency_below_which_heat_is_carried_in_100_nm_grains_cm-1": {"50%": 67, "90%": 120}, "percent_of_heat_by_the_lowest_three_branches_in_100_nm_grains": 91, "lattice_thermal_diffusivity_mm2_per_s": 1.3, "isochoric_heat_capacity_MJ_per_m3_K": 3.04, "heat_carriers": {"median_free_path_nm": 36, "median_speed_km_per_s": 3.2, "median_lifetime_ps": 10, "percent_of_heat_capacity_that_carries_half_the_heat": 0.38}, "frequency_below_which_heat_is_carried_cm-1": {"50%": 58, "90%": 105}, "percent_of_heat_by_frequency_cm-1": {"0 to 40": 25, "40 to 60": 27, "60 to 80": 22, "80 to 100": 14, "100 to 120": 5, "120 to 140": 1, "140 to 160": 0, "160 to 180": 1, "180 to 200": 1, "over 200": 4}, "percent_of_heat_by_branch": {"1": 26, "2": 36, "3": 32, "4": 1, "5": 1, "6": 0, "7 to 42": 4}, "modes_that_carry_the_most_heat": [{"branch": 2, "at": "q = (1/9, 0, 0)", "equivalent_wavevectors": 6, "frequency_cm-1": 29, "speed_km_per_s": 3.8, "lifetime_ps": 39, "percent_of_heat": 7.0}, {"branch": 3, "at": "q = (1/9, 0, 0)", "equivalent_wavevectors": 6, "frequency_cm-1": 42, "speed_km_per_s": 5.3, "lifetime_ps": 20, "percent_of_heat": 6.9}, {"branch": 3, "at": "q = (0, 0, 1/3)", "equivalent_wavevectors": 2, "frequency_cm-1": 44, "speed_km_per_s": 6.0, "lifetime_ps": 28, "percent_of_heat": 4.5}, {"branch": 1, "at": "q = (1/9, 0, 0)", "equivalent_wavevectors": 6, "frequency_cm-1": 24, "speed_km_per_s": 3.1, "lifetime_ps": 34, "percent_of_heat": 4.2}, {"branch": 3, "at": "q = (0, 1/9, 1/3)", "equivalent_wavevectors": 6, "frequency_cm-1": 62, "speed_km_per_s": 5.5, "lifetime_ps": 11, "percent_of_heat": 3.8}, {"branch": 3, "at": "q = (1/9, 0, 1/3)", "equivalent_wavevectors": 6, "frequency_cm-1": 63, "speed_km_per_s": 5.5, "lifetime_ps": 10, "percent_of_heat": 3.5}, {"branch": 2, "at": "q = (1/9, 0, 1/3)", "equivalent_wavevectors": 6, "frequency_cm-1": 36, "speed_km_per_s": 3.6, "lifetime_ps": 24, "percent_of_heat": 3.4}, {"branch": 2, "at": "q = (0, 1/9, 1/3)", "equivalent_wavevectors": 6, "frequency_cm-1": 37, "speed_km_per_s": 3.6, "lifetime_ps": 19, "percent_of_heat": 2.8}], "heat_capacity_weighted_anharmonic_linewidth_percent_of_frequency": 4.7, "cubic_forces_at_classical_thermal_displacements_percent_of_harmonic": 16, "four_phonon_percent_of_heat_carrying_phonons_scattering": 5, "tunnelling_percent_of_conductivity": 16}, "structure": {"cell": {"a": 5.638, "c": 15.507}, "sites": [["Li", "3a", 0, 0, 0], ["Li", "9b", 0.0018, 0.3867, 0.4741], ["Li", "9b", 0.0143, 0.7264, 0.5674], ["U", "3a", 0, 0, 0.3557], ["O", "9b", 0.0419, 0.6772, 0.1084], ["O", "9b", 0.0442, 0.3416, 0.9362]], "relaxed_in": "r²SCAN+U (U = 1 eV on uranium)", "starting_structure": "a calculated one from the Alexandria database"}, "ground_state": {"method": "r²SCAN+U", "program": "dft", "energy_above_hull_meV_per_atom": 19, "magnetic_order": "ferromagnetic", "kind_of_order_is_decided_in_this_method": false}, "notes_on_the_results": {"notes": ["The conductivity would be 5% higher without four-phonon scattering, and unchanged in the relaxation-time approximation.", "Our own correction for the longest sound waves, which phono3py's mesh samples poorly, gives 16% of the conductivity.", "The grains' walls are taken to scatter every phonon. The conductivity in grains includes 0.63 W/(m K) of tunnelling, which was calculated again with the walls' scattering added to the modes' widths. The values by axis within one grain include tunnelling.", "Tunnelling isn't calculated again for the mean values without four-phonon scattering and with one isotope of each element, but is held at 0.62 W/(m K).", "By the fitted force constants, the lowest optical mode at Γ is 176 cm⁻¹, with 73% of its kinetic energy on O (67% on O1) and 25% on Li (14% on Li1); and the lowest mode of the waves that double the cell, at q = (1/2, 0, 1/2), is 79 cm⁻¹, with 75% of its kinetic energy on U and 17% on O. A mode can be low because its atoms are heavy, so these shares needn't show which atom is held most loosely.", "At 300 K its phonons are strongly damped. Heat then also shifts their frequencies, which is left out, and can change the value by a third or more.", "A separate calculation of its harmonic spectrum, by frozen waves, found no imaginary mode at its own wavevectors.", "The remaining notes are on the crystal's structure and ground state.", "The crystal lies 19 meV per atom above another structure of this formula, one built by analogy with a form of Li₇BiO₆, in space group P1.", "The magnetic order is undecided, since the lowest states are too close to rank with confidence.", "The gap depends on the order: in r²SCAN+U and on the same k-points, another state, with opposed spins and no net moment, has a gap that is 0.07 eV wider."], "on_the_method": {"known_error": "In our test of r²SCAN near 300 K on 7 crystals with such strongly damped phonons, it was typically a factor of 1.4 from the measured value, and mostly too low. None of those was a metal or a magnet, or held hydrogen."}}, "run_times": {"this_property": ["Drawing of randomly displaced supercells: 2 s on 4 vCPUs (AMD EPYC).", "r²SCAN+U single point, 96 runs (spin-polarised): from 17 s (42 atoms, 12 k-points) to 2.6 min (70 atoms, 2×2×2 k-mesh) on 16 vCPUs, summing to 82 min.", "r²SCAN+U single point, 8 runs (42 atoms, 6 k-points, spin-polarised): 50 s to 1.8 min each on 4 vCPUs (Intel Xeon), summing to 12 min.", "PBEsol+U single point, 5 runs (14 atoms, spin-polarised): from 7 s (50 k-points, light settings) to 43 s (320 k-points) on 4 vCPUs (Intel Xeon), summing to 86 s.", "PBEsol+U search for the lowest filling of the orbitals, 2 runs (14 atoms, 16 k-points, spin-polarised, light settings): 5 s each on 4 vCPUs (Intel Xeon).", "PBEsol+U relaxation (14 atoms, 4×4×4 k-mesh, spin-polarised, 5 steps): 47 s on 4 vCPUs (Intel Xeon).", "PBEsol+U single point with band energies, 3 runs (14 atoms, 320 k-points, spin-polarised): from 17 s (bands at 19 k-points) to 19 s (bands at 51 k-points) on 16 vCPUs (Intel Xeon), summing to 55 s.", "PBEsol+U DFPT permittivity and Born charges with their ground state (14 atoms, 4×4×4 k-mesh, spin-polarised): 66 s on 16 vCPUs (Intel Xeon).", "phono3py and FourPhonon, phonon Boltzmann transport with three-phonon scattering and randomly sampled four-phonon processes, after a fit of force constants to given forces (14 atoms, 729 three-phonon q-points): 11 min on 16 vCPUs (AMD EPYC).", "Together these used 26 vCPU-hours."]}}